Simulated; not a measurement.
{"formula": "Pd3AuTe6", "space_group": "R3", "property": "optical response and colour of a metal", "method": {"name": "r²SCAN+rVV10", "program": "dft", "known_error": "In our tests on 21 metals, its reflectance near 633 nm missed the measured one by 4 percentage points in the median, but by 19 to 28 in copper, TiN and AuAl₂, and in an earlier test by 38 in VN."}, "notes": ["The spectrum is that of independent particles, without local fields or spin–orbit coupling. The free electrons' damping isn't calculated, but taken as 0.1 eV. The transitions between bands are smeared by 0.1 eV, and their lifetimes, which would smooth peaks and dips, are left out.", "A reflectance is a flat surface's at normal incidence, and the colour is that of its mirror reflection in daylight. They and ε are means over polarisations. The film is free-standing and has that mean ε, and the sunlight is AM1.5G. The sphere is far smaller than the wavelength, and a value for a range is a mean over photon energy. The dip is the lowest clear local minimum from 390 to 750 nm, and its place is only rough.", "The lowest plasmon is taken as the first energy at which ε₁ rises through zero with an ε₂ under 2, or under 5 if that zero is sharp. The strongest peak of energy loss can lie far higher. Over 8 eV ε₁ often grazes zero, so the plasmon can be many eV wide, and another zero could have counted. Its energy hasn't been tested against measurement."], "values": {"unscreened_plasma_energy_of_free_electrons_eV": 3.64, "least_unscreened_plasma_energy_over_polarisations_eV": 3.53, "polarisation_of_plasmon_and_onset": "none, as they are those of the mean ε", "lowest_plasmon_eV": 16.91, "interband_onset_eV": null, "reflectance_percent": {"450 nm": 63, "550 nm": 65, "633 nm": 61, "650 nm": 61}, "permittivity_at_633_nm": {"ε1": -6.3, "ε2": 21}, "dip_in_reflectance": {"wavelength_nm": 660, "reflectance_percent": 61}, "interband_ε2": {"0.5 eV": 101, "0.75 eV": 64, "1 eV": 38, "1.25 eV": 28, "1.5 eV": 23, "2 eV": 21, "3 eV": 7.2, "5 eV": 5.1}, "plasmonic_quality_−ε1/ε2_at_633_nm": 0.29, "colour_CIELAB": {"L*": 84, "a*": -3, "b*": 1, "C*": 3}, "sunlight_absorbed_by_an_opaque_piece_percent": 34, "daylight_through_a_10_nm_film_percent": 23, "width_of_hyperbolic_range_eV": 0.0, "absorption_of_a_small_sphere_in_water_um2_per_um3": {"400 to 700 nm": 20, "700 to 1350 nm": 5.0}, "mean_interband_ε2_from_800_to_2500_nm": 46}, "structure": {"cell": {"a": 7.006, "c": 17.835}, "sites": [["Pd", "3a", 0, 0, 0], ["Pd", "3a", 0, 0, 0.1984], ["Pd", "3a", 0, 0, 0.5047], ["Au", "3a", 0, 0, 0.7055], ["Te", "9b", 0.014, 0.3058, 0.1015], ["Te", "9b", 0.0238, 0.668, 0.2665]], "relaxed_in": "r²SCAN+rVV10", "starting_structure": "a calculated one from the Alexandria database"}, "ground_state": {"method": "r²SCAN+rVV10", "program": "dft", "energy_above_hull_meV_per_atom": 106, "magnetic_order": "none"}, "notes_on_the_results": {"notes": ["The free electrons' plasma energy is 3.64 eV (3.7 across c and 3.5 along c). The mean ε₁ first rises through zero at 4.39 eV, but with an ε₂ of 4.7 that is too damped to count as a plasmon. With such a loss a zero counts only if its width is under a fifth of its energy, and this one's width is 2.54 eV. The lowest zero that is sharp, or has little loss, is the plasmon at 16.91 eV.", "Up to 8 eV, the mean ε₂ of the transitions between bands has a local peak of 5.5 at 5.2 eV. It is already over 1 at 0.3 eV, the lowest energy that is looked at, so no onset is given. A clear window, in which it stays under 1 just above the plasmon, is looked for only where the plasmon lies under 5 eV.", "At 633 nm, depending on the polarisation, it reflects 59% across c and 64% along c, a contrast of 5 points.", "Between 0.5 and 5 eV, a small sphere of it in water absorbs with its most prominent peak at 4.16 eV, where its cross-section for each volume is 80 μm² per μm³ and ε is −2.3 + 4.3i for the polarisation that absorbs most. The sphere's plasmon needs ε₁ near −3.5 and a small ε₂.", "From 4.32 eV to 6.45 eV, ε₁ is negative for one polarisation and positive for another, and that is the widest of several such stretches. But to count as hyperbolic it has to be larger in size than ε₂ in both, and no such range is 0.05 eV wide. Within that stretch it comes nearest at 5.72 eV, where ε is 0.62 + 5.3i across c and −0.77 + 4.8i along c."]}, "run_times": {"this_property": ["r²SCAN+rVV10 single point with independent-particle optics (10 atoms, 6×6×6 k-mesh, 171 bands, k·p interpolation between the k-points): 57 s on 16 vCPUs (Intel Xeon)."]}}